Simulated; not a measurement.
{"formula": "CdIn2GeN4", "space_group": "I-42m", "property": "infrared spectrum", "method": {"name": "r²SCAN, from the harmonic vibrations at Γ and the Born charges", "program": "dft", "known_error": "In our tests of r²SCAN on 200 measured infrared and Raman lines of 41 crystals, half of the frequencies were within 1.6% and nine in ten within 7%, soft ones worst, but no intensity was compared with a measurement."}, "notes": ["By symmetry, the optical modes are 2A1 + 2B1, seen in Raman spectra alone; 4B2 + 6E, seen in both Raman and infrared spectra; and A2, seen in neither.", "Only a few kinds of bond are examined in naming a mode's motion, so it may also stretch others.", "The lines are at their harmonic, transverse frequencies. Stability away from Γ wasn't calculated. Intensities are areas, averaged over directions and for a mole of the formula as it's written. A relative one has the largest as 100, and is null where symmetry forbids the line. Brackets give the direction of the field that is absorbed. Only the main shares of the kinetic energy are given."], "caution": "The crystal's structure or ground state is in some doubt; see the notes after the results.", "structure": {"cell": {"a": 4.97, "c": 9.271}, "sites": [["Cd", "2a", 0, 0, 0], ["In", "4d", 0, 0.5, 0.25], ["Ge", "2b", 0, 0, 0.5], ["N", "8i", 0.2158, 0.2158, 0.3821]], "relaxed_in": "r²SCAN", "starting_structure": "a calculated one from the Alexandria database"}, "values": {"infrared_active_lines": 10, "strongest_line_cm-1": 520, "its_intensity_km_per_mol": 3411, "total_intensity_km_per_mol": 7978, "highest_polar_longitudinal_frequency_cm-1": 713, "lines": [{"frequency_cm-1": 117, "symmetry": "E (⊥ c)", "relative_intensity": 0, "raman_active": true, "kinetic_energy": "Cd 58%, In 35%"}, {"frequency_cm-1": 122, "symmetry": "B2 (∥ c)", "relative_intensity": 0, "raman_active": true, "kinetic_energy": "Cd 73%"}, {"frequency_cm-1": 133, "symmetry": "B1", "relative_intensity": null, "raman_active": true, "kinetic_energy": "In 97%"}, {"frequency_cm-1": 176, "symmetry": "E (⊥ c)", "relative_intensity": 0, "raman_active": true, "kinetic_energy": "In 86%"}, {"frequency_cm-1": 233, "symmetry": "E (⊥ c)", "relative_intensity": 7, "raman_active": true, "kinetic_energy": "Ge 54%, In 20%, Cd 16%"}, {"frequency_cm-1": 275, "symmetry": "B2 (∥ c)", "relative_intensity": 3, "raman_active": true, "kinetic_energy": "Ge 53%, In 39%"}, {"frequency_cm-1": 426, "symmetry": "E (⊥ c)", "relative_intensity": 22, "raman_active": true, "kinetic_energy": "N 88%", "motion": "turns GeN₄ groups"}, {"frequency_cm-1": 428, "symmetry": "B2 (∥ c)", "relative_intensity": 46, "raman_active": true, "kinetic_energy": "N 87%", "motion": "bends GeN₄ groups"}, {"frequency_cm-1": 496, "symmetry": "A1", "relative_intensity": null, "raman_active": true, "kinetic_energy": "N 100%", "motion": "bends GeN₄ groups"}, {"frequency_cm-1": 520, "symmetry": "E (⊥ c)", "relative_intensity": 100, "raman_active": true, "kinetic_energy": "N 88%", "motion": "stretches In–N"}, {"frequency_cm-1": 556, "symmetry": "A2", "relative_intensity": null, "raman_active": false, "kinetic_energy": "N 100%", "motion": "turns GeN₄ groups"}, {"frequency_cm-1": 595, "symmetry": "B1", "relative_intensity": null, "raman_active": true, "kinetic_energy": "N 97%", "motion": "bends GeN₄ groups"}, {"frequency_cm-1": 658, "symmetry": "B2 (∥ c)", "relative_intensity": 29, "raman_active": true, "kinetic_energy": "N 91%", "motion": "stretches Ge–N antisymmetrically"}, {"frequency_cm-1": 660, "symmetry": "E (⊥ c)", "relative_intensity": 26, "raman_active": true, "kinetic_energy": "N 92%", "motion": "stretches Ge–N antisymmetrically"}, {"frequency_cm-1": 707, "symmetry": "A1", "relative_intensity": null, "raman_active": true, "kinetic_energy": "N 100%", "motion": "stretches Ge–N symmetrically"}]}, "ground_state": {"method": "r²SCAN", "program": "dft", "energy_above_hull_meV_per_atom": 13, "magnetic_order": "none"}, "notes_on_the_results": {"notes": ["The Born charges, as means over directions and each element's atoms, are 2.28 for Cd, 3.01 for In, 3.12 for Ge and −2.86 for N. A line's dipole needn't follow from the mean Born charges, since their principal values run from −3.47 to −2.41 for N.", "The remaining notes are on the crystal's structure and ground state.", "In r²SCAN, a gap as narrow as this crystal's is often half the real one, or less."]}, "run_times": {"this_property": ["r²SCAN DFPT Γ-point phonons, permittivity and Born charges with their ground state (8 atoms, 400 k-points, further k-points of its own for the field's response): 52 s on 16 vCPUs (AMD EPYC)."]}}